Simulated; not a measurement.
{"formula": "WMoS4", "space_group": "P-3m1", "property": "Bader charges", "method": {"name": "r²SCAN+rVV10, with Bader's analysis of the density", "program": "our DFT code", "known_error": "In our tests on over 100 crystals, our DFT code's and VASP's mean charges of an element differed by 0.01 e in the median, and by about 0.3 e at most, in perchlorates, where our DFT code's match a calculation with all the electrons."}, "notes": ["Sites are numbered by element in the order of the structure's list, and are given only where an element's atoms differ by 0.05 e or more.", "A Bader charge is not an oxidation state: in a salt it's usually smaller, and in an alloy it also counts how the atoms share the space.", "Our own script averages the atoms' charges, and gives any maximum of the density on a bond between two like atoms of a non-metal or metalloid to those atoms.", "The values leave out spin–orbit coupling."], "caution": "The crystal's structure or ground state is in some doubt; see the notes after the results.", "structure": {"cell": {"a": 3.172, "c": 24.925}, "sites": [["W", "2d", "1/3", "2/3", 0.1253], ["Mo", "2d", "1/3", "2/3", 0.6247], ["S", "2d", "1/3", "2/3", 0.3128], ["S", "2d", "1/3", "2/3", 0.4377], ["S", "2d", "1/3", "2/3", 0.8121], ["S", "2d", "1/3", "2/3", 0.9374]], "relaxed_in": "r²SCAN+rVV10", "starting_structure": "a calculated one from the Alexandria database"}, "values": {"mean_charges_e": {"W": 1.45, "Mo": 1.31, "S": -0.69}, "charges_of_unlike_sites_e": {"S1": -0.66, "S2": -0.66, "S3": -0.73, "S4": -0.73}, "mean_basin_volumes_Å3": {"W": 12.7, "Mo": 12.4, "S": 20.9}}, "ground_state": {"method": "r²SCAN+rVV10", "program": "our DFT code", "energy_above_hull_meV_per_atom": 0, "magnetic_order": "none"}, "notes_on_the_results": {"notes": ["The remaining notes are on the crystal's structure and ground state.", "The crystal's relaxation moved far from the starting structure.", "At its size, the gap in r²SCAN+rVV10 is typically 20 to 40% too narrow, by our tests, and can be under half the real one."]}, "run_times": {"this_property": ["Our DFT code, r²SCAN+rVV10 single point with Bader charges (12 atoms, 225 k-points): 20 s on 4 vCPUs (AMD EPYC)."]}}